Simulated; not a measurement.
{"formula": "Sr2GdRuO6", "space_group": "P2_1/c", "property": "orbital make-up of the electronic states", "method": {"name": "r²SCAN, with Löwdin's projections of the states", "program": "our DFT code", "known_error": "In our tests on 61 crystals, our DFT code and VASP agreed within 0.05 eV on a centre and 1 point on a share nine times in ten, but another choice of orbitals often changes a share by 10 to 60% of itself, and typically moves a centre by 0.1 eV, or by 0.3 for an early metal's d and 0.7 for a metal's p."}, "notes": ["Our DFT code projects the states on free atoms' orbitals, made orthogonal by Löwdin's method, and our own script averages over energy, so counts and shares are approximate.", "A shell's centre is the mean energy of the middle 80% of its filled states, over all its element's atoms, and its marks are the means around their 10% and 90% points. Its count includes its share of the bonds, so a formally empty shell has one too.", "What a shell has below the lowest energy that is counted, as in the 2s bands of N, O and F, is left out, so its count can be short.", "r²SCAN puts Gd's filled 4f states about 3 eV too high, and its empty ones too low.", "Energies are from the valence-band top, and states are counted down to −12 eV. A shell may have gaps between its marks, so its centre is a mean and needn't be a level. Weight in a distant band can pull a mark far out, and the centre too.", "The shares of the highest filled and the lowest empty state are means over any states that are degenerate with them. Those within 0.3 eV can differ, since a flatter band nearby can outweigh that state.", "The rest of the states lies in shells that aren't named, such as most elements' outer s, or in no orbital, as between the atoms. Most metals' empty p shells aren't projected on, so their neighbours' counts and shares take in part of that weight.", "The empty d shell of Sr is projected on for the shares, and not for the counts.", "The d shells of Sr and Gd are wide enough to take in part of the neighbours' states, so their weight in the filled states can be too high.", "These states are calculated without spin–orbit coupling, which would split Gd 4f.", "The remaining notes are on the crystal's structure and ground state.", "r²SCAN can choose the wrong magnetic order, or give one to a crystal that really has none."], "caution": "The crystal's structure or ground state is in some doubt; see the notes after the results.", "structure": {"cell": {"a": 5.792, "b": 5.852, "c": 10.013, "beta": 124.9}, "sites": [["Sr", "4e", 0.2596, 0.0374, 0.7507], ["Gd", "2a", 0, 0, 0], ["Ru", "2d", 0.5, 0, 0.5], ["O", "4e", 0.1922, 0.0203, 0.2689], ["O", "4e", 0.2713, 0.6959, 0.0397], ["O", "4e", 0.3498, 0.23, 0.0422]], "relaxed_in": "r²SCAN", "starting_structure": "a calculated one from the Materials Project"}, "values": {"filled_shells": {"Gd 5d": {"electrons_per_atom": 1.3, "centre_eV": -3.04, "lower_mark_eV": -5.3, "upper_mark_eV": -1.3}, "Gd 4f": {"electrons_per_atom": 7.1, "centre_eV": -2.47, "lower_mark_eV": -3.0, "upper_mark_eV": -1.6}, "Ru 4d": {"electrons_per_atom": 5.5, "centre_eV": -4.14, "lower_mark_eV": -5.5, "upper_mark_eV": -0.3}, "O 2p": {"electrons_per_atom": 5.0, "centre_eV": -2.51, "lower_mark_eV": -4.9, "upper_mark_eV": -0.9}}, "shares_within_0.3_eV_of_the_valence_band_top_percent": {"O 2p": 54, "Ru 4d": 38, "Sr 4d": 3, "Gd 4f": 2, "Gd 5d": 1, "the rest": 3}, "shares_within_0.3_eV_of_the_conduction_band_bottom_percent": {"Ru 4d": 65, "O 2p": 20, "Gd 5d": 10, "Sr 4d": 3, "the rest": 2}, "shares_of_the_highest_filled_state_percent": {"O 2p": 57, "Ru 4d": 38, "Sr 4d": 2, "Gd 5d": 1, "the rest": 2}, "shares_of_the_lowest_empty_state_percent": {"Ru 4d": 68, "O 2p": 14, "Gd 5d": 13, "Sr 4d": 3, "the rest": 2}}, "ground_state": {"method": "r²SCAN", "program": "our DFT code", "energy_above_hull_meV_per_atom": 0, "magnetic_order": "antiferromagnetic"}, "notes_on_the_results": {"notes": ["The remaining notes are on the crystal's structure and ground state.", "In rougher runs, whose k-points may differ, another magnetic order has nearly the lowest one's energy, and a gap in r²SCAN that is about 0.4 eV wider.", "Without a U, the gap in r²SCAN of a compound with moments on an open d shell can be several times too narrow.", "The ground state leaves out spin–orbit coupling, which is strong on Ru, and can change or remove the moments, and with them the order and any gap."]}, "run_times": {"this_property": ["Our DFT code, r²SCAN single point with density of states, 2 runs (40 atoms, 3×3×3 k-mesh, 7×7×7 k-mesh for the density of states, spin-polarised): 2.7 to 4.6 min each on 16 vCPUs (AMD EPYC).", "Of these, the runs added for the analysis of the shells (methods run: r²SCAN) used 43 vCPU-minutes.", "Of these, the runs added for the analysis of the band edges (methods run: r²SCAN) used 73 vCPU-minutes.", "A calculation may also rest on runs that weren't added for it."]}}